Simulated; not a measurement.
{"formula": "KGdHgTe3", "space_group": "Cmcm", "property": "altermagnetism and spin splitting", "method": {"name": "r²SCAN+rVV10", "program": "dft", "known_error": "Its classing of a given order agreed with a second analysis for all 137 antiferromagnets in our tests, so it is as sure as the calculated order and structure."}, "notes": ["These values belong to the calculated collinear order, which may well not be the real one, and another order would have others.", "The values leave out spin–orbit coupling.", "The remaining notes are on the crystal's structure and ground state.", "The gap in r²SCAN+rVV10 is typically 20 to 30% too narrow, by our tests.", "With spin–orbit coupling a gap in r²SCAN+rVV10 is usually too narrow, so it needn't be nearer the real one than the gap without.", "r²SCAN+rVV10 can choose the wrong magnetic order, or give one to a crystal that really has none."], "caution": "The crystal's structure or ground state is in some doubt; see the notes after the results.", "structure": {"cell": {"a": 4.465, "b": 15.477, "c": 11.737}, "sites": [["K", "4c", 0, 0.2425, 0.25], ["Gd", "4a", 0, 0, 0], ["Hg", "4c", 0, 0.5392, 0.25], ["Te", "4c", 0, 0.9214, 0.25], ["Te", "8f", 0, 0.3635, 0.55]], "relaxed_in": "r²SCAN+rVV10", "starting_structure": "a calculated one from the Open Quantum Materials Database"}, "values": {"is_altermagnet": false, "largest_spin_moment_within_a_sphere_μB": 7.02, "best_other_order_less_best_altermagnet_meV_per_magnetic_atom": -0.7}, "ground_state": {"method": "r²SCAN+rVV10", "program": "dft", "energy_above_hull_meV_per_atom": 10, "magnetic_order": "antiferromagnetic"}, "notes_on_the_results": {"notes": ["In the calculated order, spins are opposed in all of the Gd–Gd pairs at 4.47 Å and in all at 5.87 Å. The real crystal's pattern can be another.", "It isn't an altermagnet, since a translation takes one spin's atoms to the other's, which makes the two spins' bands the same at every k-point. Of the orders that were searched, the best altermagnet lies 0.7 meV per Gd higher. That compares the best order of each sort on the structure and k-points of the search's rougher runs, and so leaves out what each gains by relaxing.", "The remaining notes are on the crystal's structure and ground state.", "The ground state's band edges weren't searched for again with spin–orbit coupling, so its gap with that may be too wide."]}}